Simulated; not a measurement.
{"formula": "Ba2TiOF6", "space_group": "Cc", "property": "Pockels effect", "method": {"name": "r²SCAN perturbation theory for χ⁽²⁾, the Raman tensors, the Born charges and the vibrations at Γ, in a clamped cell at 0 K and at low optical frequency", "program": "The DFT code, with our own scripts for combining those by Veithen, Gonze and Ghosez's formula", "known_error": "In our tests on ten bulk crystals with gaps over 1.5 eV in r²SCAN, a main entry was typically 16% from the measured one and 0.6 to 1.3 times it, but three or four times off against films of AlN and GaN, and other entries were rougher."}, "notes": ["r is in Voigt's notation, with x along a, y along b and z normal to both. Symmetry gives the entries that aren't listed, and all change sign in the inverted crystal.", "Each largest value is over all polarisations of the light and directions of the field. The field's sense, which isn't given, is the one that makes r positive, and its parts' signs follow that.", "A field E changes the refractive index n by −n³rE/2.", "The electrons' and the ions' parts are given for the six largest entries only.", "The remaining notes are on the crystal's structure and ground state.", "In a wide-gap oxide of Ti, V, Nb, Ta, Mo or W, the gap in r²SCAN is typically 0 to 15% below the measured edge of absorption, by our tests."], "values": {"largest_r_pm_per_V": 24.1, "largest_n3r_pm_per_V": 130, "largest_n3r_over_the_permittivity_along_the_field_pm_per_V": 10.0, "of_the_largest_r": {"light_polarised": "along c", "field": "at θ = 43° from z and φ = 180° from x", "electrons_part_pm_per_V": 3.52, "ions_part_pm_per_V": 20.6, "clamped_permittivity_along_the_field": 13.0, "vibrations_that_give_most": [{"frequency_cm-1": 660, "part_pm_per_V": 6.71, "kinetic_energy": "84% on O and 11% on Ti"}, {"frequency_cm-1": 279, "part_pm_per_V": 5.35, "kinetic_energy": "72% on F and 26% on Ti"}, {"frequency_cm-1": 163, "part_pm_per_V": 3.88, "kinetic_energy": "70% on F and 22% on O"}]}, "r_pm_per_V": {"r33": 14.4, "r11": -9.23, "r31": -8.81, "r51": 7.8, "r53": -6.75, "r13": 5.36, "r42": 2.28, "r23": 2.2, "r21": -2.0, "r62": -1.63}, "electrons_parts_pm_per_V": {"r33": 2.47, "r11": -1.36, "r31": -1.12, "r51": 0.87, "r53": -1.03, "r13": 0.94}, "ions_parts_pm_per_V": {"r33": 12.0, "r11": -7.88, "r31": -7.69, "r51": 6.93, "r53": -5.72, "r13": 4.43}, "refractive_indices_for_light_polarised": {"at θ = 53° from z and φ = 0° from x": 1.602, "along b": 1.608, "along c": 1.753}}, "structure": {"cell": {"a": 11.411, "b": 9.306, "c": 7.224, "beta": 126.73}, "sites": [["Ba", "4a", 0, 0.1203, 0], ["Ba", "4a", 0.2027, 0.3265, 0.655], ["Ti", "4a", 0.3767, 0.0063, 0.569], ["O", "4a", 0.3723, 0.0632, 0.7934], ["F", "4a", 0.0018, 0.1456, 0.3719], ["F", "4a", 0.0584, 0.4053, 0.1771], ["F", "4a", 0.1872, 0.0863, 0.8903], ["F", "4a", 0.2814, 0.1823, 0.3906], ["F", "4a", 0.3165, 0.4585, 0.0477], ["F", "4a", 0.4769, 0.1687, 0.209]], "relaxed_in": "r²SCAN", "starting_structure": "a measured one from the Crystallography Open Database"}, "ground_state": {"method": "r²SCAN", "program": "dft", "energy_above_hull_meV_per_atom": 7, "magnetic_order": "none"}, "notes_on_the_results": {"notes": ["The electrons' response keeps r²SCAN's own gap, which is about 4.5 eV on its k-mesh, though a mesh can miss the band edges. The cell is clamped, as above its acoustic resonances, so the part that a piezoelectric strain adds is left out.", "The product n³r is largest for about the same light and field as r.", "The ratio of n³r to the clamped permittivity along the field is largest for about the same light and field as r."]}, "run_times": {"this_property": ["r²SCAN DFPT Raman tensors and χ⁽²⁾ with their ground state (20 atoms, 3×3×3 k-mesh, further k-points of its own for the field's response): 83 s on 16 vCPUs (AMD EPYC).", "r²SCAN DFPT Γ-point phonons, permittivity and Born charges with their ground state (20 atoms, 32 k-points, further k-points of its own for the field's response): 53 s on 16 vCPUs (AMD EPYC).", "Together these used 36 vCPU-minutes."]}}